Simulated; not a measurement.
{"formula": "RbMnSe2", "space_group": "I-4m2", "property": "electric field gradients and quadrupole couplings", "method": {"name": "r²SCAN+rVV10", "program": "dft", "known_error": "In our tests on 74 crystals, none a known magnet or with a U, 83 quadrupole couplings lay typically 10% from the measured ones, but small ones can be far off, and in four salts with nearly degenerate d orbitals Fe's Mössbauer splittings were mostly 1.6 to 3 times too large."}, "notes": ["The gradients are for atoms at rest. Vzz is the tensor's principal value of largest size. A coupling is the size of eQVzz/h, for the isotope's tabulated quadrupole moment Q (Stone, IAEA, INDC(NDS)-0833, 2021).", "The gradients are those of the magnetic state, whose order, uneven filling of the orbitals or slight distortion can give a site a gradient or an asymmetry that the structure's symmetry forbids. Where it makes a site's atoms differ, the largest is given. An NQR line leaves out the hyperfine field of that order, which would split it.", "The remaining notes are on the crystal's structure and ground state.", "A real form can lie above another if it is made at high pressure or temperature. DFT can also misrank two forms, as r²SCAN puts rutile above anatase, and hcp Co above bcc.", "Without a U, r²SCAN+rVV10 can turn an insulating sulfide or selenide with moments into a metal, as r²SCAN did GaV₄S₈ in our tests, though most such metals had no gap in HSE06 either.", "r²SCAN+rVV10 can give a metal moments that are too large, or that the real one lacks, and can choose the wrong order."], "caution": "Some of these results are doubtful; see the notes after them.", "values": {"sites": {"Rb": {"Vzz_1e21_V_per_m2": -2.53, "asymmetry": 0.0, "isotope": "87Rb", "quadrupole_coupling_size_MHz": 8.17, "highest_NQR_line_MHz": 4.08}, "Mn": {"Vzz_1e21_V_per_m2": 0.72, "asymmetry": 0.0, "Vzz_axis": "along c", "isotope": "55Mn", "quadrupole_coupling_size_MHz": 5.78, "highest_NQR_line_MHz": 1.73}, "Se": {"Vzz_1e21_V_per_m2": 6.91, "asymmetry": 0.35}}}, "structure": {"cell": {"a": 3.929, "c": 14.347}, "sites": [["Rb", "2a", 0, 0, 0], ["Mn", "2c", 0, 0.5, 0.25], ["Se", "4e", 0, 0, 0.3516]], "relaxed_in": "r²SCAN+rVV10", "starting_structure": "a calculated one from the Materials Project"}, "ground_state": {"method": "r²SCAN+rVV10", "program": "dft", "energy_above_hull_meV_per_atom": 130, "magnetic_order": "ferromagnetic"}, "notes_on_the_results": {"notes": ["By Löwdin's projections, Mn's d orbitals hold 5.35 electrons, and dxy + dx²−y² − (dxz + dyz)/2 − dz² is +0.04, with z along the axis of Vzz. These counts move charge from anions to cations, so they compare only between sites with like neighbours, and to about 0.03 electron. A positive imbalance makes Vzz more positive, but uneven p orbitals, which aren't counted, often outweigh it.", "At Rb and Se, a coarser mesh of k-points may change the gradient by up to a quarter, or by 0.04 × 10²¹ V/m² where it is small.", "The remaining notes are on the crystal's structure and ground state.", "Another structure of this formula, one built by analogy with a form of RbFeSe₂, in space group C2/c, lies 46 meV per atom below the crystal.", "The Mn ions lie on a symmetry axis and, by a rough count from the net moment, may have their d level partly filled, and no run started from a Jahn–Teller distortion that alternates from ion to ion. So r²SCAN+rVV10 could have missed a gap that needs such a distortion, or an order of the orbitals or charges."]}, "run_times": {"this_property": ["r²SCAN+rVV10 single point with electric field gradients, 2 runs (4 atoms, spin-polarised): 51 s (3,888 k-points) and 2.0 min (9,216 k-points) on 16 vCPUs (AMD EPYC).", "r²SCAN+rVV10 single point (4 atoms, 2,304 k-points, spin-polarised): 46 s on 16 vCPUs (AMD EPYC).", "Together these used 59 vCPU-minutes."]}}